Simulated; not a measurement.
{"formula": "LiSrAcS3", "space_group": "P2_1/m", "property": "band gap", "method": {"name": "HSE06, without phonons or spin–orbit coupling, but for the values that name the coupling", "program": "dft", "known_error": "In our tests on 150 semiconductors to which it gave 1 to 4 eV, HSE06 missed the measured gap by 0.3 eV on average, and was up to about 1 eV too narrow in ionic ones."}, "notes": ["HSE06's band edges were sought on its k-mesh, at points where the ground state's bands lie at or near their edges, and where its own levels pointed to a narrower gap. So a place that symmetry doesn't fix is usually taken from those bands, and is only rough.", "The change that spin–orbit coupling makes to the gap is from HSE06 made self-consistent with it.", "Coordinates of k are in the reciprocal axes of the conventional cell."], "values": {"band_gap_eV": 2.75, "gap_type": "indirect", "valence_top_at": "near k = (0.08, 0.07, 0.33)", "conduction_bottom_at": "Γ", "least_direct_gap_eV": 2.79, "least_direct_gap_at": "Γ", "band_gap_with_spin_orbit_eV": 2.75, "least_direct_gap_with_spin_orbit_eV": 2.79}, "structure": {"cell": {"a": 8.721, "b": 4.165, "c": 8.729, "beta": 97.95}, "sites": [["Li", "2e", 0.0821, 0.25, 0.0821], ["Sr", "2e", 0.7167, 0.25, 0.1589], ["Ac", "2e", 0.6883, 0.25, 0.655], ["S", "2e", 0.0085, 0.25, 0.8121], ["S", "2e", 0.3393, 0.25, 0.5919], ["S", "2e", 0.3607, 0.25, 0.1118]], "relaxed_in": "r²SCAN+rVV10", "starting_structure": "a calculated one from the Alexandria database"}, "ground_state": {"method": "r²SCAN+rVV10", "program": "dft", "energy_above_hull_meV_per_atom": 99, "band_gap_eV": 2.22, "band_gap_with_spin_orbit_eV": 2.22, "magnetic_order": "none"}, "notes_on_the_results": {"notes": ["At their nearest, the two edges' k-points lie 0.28 Å⁻¹ apart."]}, "run_times": {"this_property": ["HSE06 single point with band energies, 2 runs (12 atoms): 8 s (12 k-points, bands at 1 k-point) and 38 s (36 k-points, bands at 6 k-points) on 16 vCPUs.", "HSE06+SOC single point with band energies (12 atoms, 12 k-points, bands at 1 k-point): 4.6 min on 32 vCPUs (Intel Xeon).", "Together these used 2.6 vCPU-hours."]}}